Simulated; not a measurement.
{"series": "OH on the dangling bonds in a stack of HfO₂ on Ge(001)", "what_changes": "the site", "about": "These values are gathered from the members' own records, and the series may have further members that aren't given here. A pair of members is compared in the methods that have both. The methods disagree on it if two put it in opposite orders, each by more than any stated margin, and it's otherwise too close to tell if one is within that margin. Signs are counted likewise. A percentage is null where the mean size is within the margin. Agreement between methods doesn't show that they're right.", "quantities": [{"quantity": "the binding energy against the free atoms or radicals, in eV, with the Fermi level at mid-gap in Ge", "methods_and_checks": ["Plane-wave PAW DFT, with waves that fade out about a cutoff of 510 eV and end at 561, the one k-point (¼, ¼, ¼) and 0.01 eV of Gaussian smearing. The meta-GGA r²SCAN and the screened hybrid HSE06 each relaxed all the atoms, at a fixed lattice. The learned potential PET-MAD proposed the forms. Each defect is in its lowest held charge, and a group such as OH is whole unless a note says otherwise. A layer's band edges are calculated apart, in the same functional on a k-mesh, and lined up by the potential at its inner atoms. They are the bulk material's, and lack a thin layer's confinement, though a monolayer's are those of the lone sheet. A crystal's have r²SCAN's shift from spin–orbit coupling, which nothing else has, and a glass's lie in the tails of its bands. Against 10 measured activation energies of H₂'s reaction with dangling bonds and of the H's loss, with zero-point terms, HSE06 was 0.35 eV off on average (16% of their size). That missed our marks, but beat predicting no change between like cases. The others' mean misses were: HISS 0.36 eV (17%), r²SCAN 0.39 eV (18%). At the Si and Ge of a channel, its barriers counted from H₂ in the gas were on average 0.33 eV too low (21%), and its energies to free an H atom 0.48 eV too high (18%). Some of the measured barriers count from H₂ dissolved in the oxide, which could move that first error by 0.1 eV (6%) either way. Those are all in Si, SiGe, SiC or SiO₂, and no other material's, passivant's or step's energy was checked. r²SCAN's anharmonic X–H stretches were on average 2.6% from 12 measured ones, some of them on free surfaces. That failed our check, as it did no better between like cases than predicting no change. Against 10 measured levels of dangling bonds at Si and SiC under SiO₂, HSE06 was 0.58 eV off on average (28% of the gap). That failed our check, as it did no better between like cases than predicting no change. On Si its +1/0 levels were on average 0.31 eV too low (28%), and its 0/−1 levels 0.13 eV too high (12%). On SiC those of a C adatom over a second-layer C, which may not be the measured centre, were 2.01 eV too high (62%). Against 46 measured levels of main-group defects in bulk crystals, placed in the middle of such stacks' channels, HSE06 gave a value for 43, and was 0.13 eV off on average (7% of the gap). That missed our marks, but beat predicting no change between like cases. Against 24 measured levels of transition metals placed likewise, HSE06 was 0.18 eV off on average (13% of the gap). That passed our check. Against 9 measured levels in insulators, which are less surely assigned, HSE06 gave a value for 7, and was 0.54 eV off on average (8% of the insulator's calculated gap), mostly too low. That missed our marks, but beat predicting no change between like cases. Against 36 measured valence offsets at insulators, HSE06 was 0.73 eV off on average (36% of their size), mostly too low. That missed our marks, but beat predicting no change between like cases. HSE06's isotropic hyperfine couplings were a median of 22% from 9 measured ones. That missed our marks, but beat predicting no change between like cases. For HfO₂ on Ge(001), the HSE06 barrier for holes from Ge into amorphous HfO₂, as a mean over its interfaces, is 0.86 eV (32%) under the median of 6 laboratories' measurements, which span 0.6 eV. For HfO₂ on Ge(001), the HSE06 barrier for electrons from Ge into amorphous HfO₂, as a mean over its interfaces, is 1.05 eV (53%) over the median of 3 laboratories' measurements. "], "members": [{"member": "a dangling bond on Ge, backed by three Ge, at H107, 0.6 Å into the Ge from interface 2, the lower (001) face of Ge under HfO₂", "note": "At mid-gap HSE06 has the charge −1 when bare, and 0 with the passivant. The stack was built round an H atom at this site, so a larger passivant may have less room than one that was there as the insulator grew. In HSE06 the passivant isn't only a cap, as it also bonds to other atoms: in charge 0 and −1, Hf199. Such a charge's energies aren't those of one bond. In HSE06's charge −2 the passivant has left the defect's own atoms, and bonds to Hf199. With the passivant: In HSE06's charge −2 every held start rebonded, so that the defect left the site at which it was made, or spread into the glass. A level to a charge that stayed includes that rearrangement, which needn't be undone when the carrier returns. With the passivant: In r²SCAN charge 0 lies 0.32 eV lower, by its relaxation alone, once the defect has moved to a site nearby, which isn't counted here. With the passivant: In charge −2 the atoms ended in different forms in HSE06 and r²SCAN, so part of their difference is one of structure.", "HSE06": 3.85, "HISS": 4.12, "r²SCAN": 3.99}, {"member": "a dangling bond on Ge, backed by three Ge, at H94, 0.4 Å into the Ge from interface 1, the upper (001) face of Ge under HfO₂", "note": "At mid-gap HSE06 has the charge −1 when bare, and 0 with the passivant. The stack was built round an H atom at this site, so a larger passivant may have less room than one that was there as the insulator grew. In HSE06 the passivant isn't only a cap, as it also bonds to other atoms: in charge 0, Hf203. Such a charge's energies aren't those of one bond. Bare: In r²SCAN charge +1 lies 1.03 eV lower, by its relaxation alone, once the defect has moved to a site nearby, which isn't counted here. Bare: In charge −1 the atoms ended in different forms in HSE06 and r²SCAN, so part of their difference is one of structure. ", "HSE06": 3.05, "HISS": 3.29, "r²SCAN": 3.27}, {"member": "a dangling bond on Ge, backed by two Ge and one O, at H105, 0.3 Å into the Ge from interface 2, the lower (001) face of Ge under HfO₂", "note": "At mid-gap HSE06 has the charge −1 when bare, and 0 with the passivant. The stack was built round an H atom at this site, so a larger passivant may have less room than one that was there as the insulator grew. In HSE06 the passivant isn't only a cap, as it also bonds to other atoms: in charge 0, Hf185. Such a charge's energies aren't those of one bond. ", "HSE06": 3.63, "HISS": 3.9, "r²SCAN": 3.77}], "agreement": {"margin": 0.05, "all methods": {"on_each_member's_sign": {"agree": 3, "disagree": 0}, "on_each_pair's_order": {"agree": 3, "disagree": 0}}, "HISS against HSE06": {"on_each_member's_sign": {"agree": 3, "disagree": 0}, "on_each_pair's_order": {"agree": 3, "disagree": 0}, "mean_difference": 0.26, "mean_absolute_difference_as_percent_of_the_mean_size": 7.4, "mean_absolute_difference_in_changes_between_members_as_percent_of_their_mean_size": 3.7}, "r²SCAN against HSE06": {"on_each_member's_sign": {"agree": 3, "disagree": 0}, "on_each_pair's_order": {"agree": 3, "disagree": 0}, "mean_difference": 0.167, "mean_absolute_difference_as_percent_of_the_mean_size": 4.7, "mean_absolute_difference_in_changes_between_members_as_percent_of_their_mean_size": 10.0}}}, {"quantity": "the energy that passivation takes up, in eV, with atoms exchanged with their elements and the Fermi level at mid-gap in Ge", "methods_and_checks": ["Plane-wave PAW DFT, with waves that fade out about a cutoff of 510 eV and end at 561, the one k-point (¼, ¼, ¼) and 0.01 eV of Gaussian smearing. The meta-GGA r²SCAN and the screened hybrid HSE06 each relaxed all the atoms, at a fixed lattice. The learned potential PET-MAD proposed the forms. Each defect is in its lowest held charge, and a group such as OH is whole unless a note says otherwise. A layer's band edges are calculated apart, in the same functional on a k-mesh, and lined up by the potential at its inner atoms. They are the bulk material's, and lack a thin layer's confinement, though a monolayer's are those of the lone sheet. A crystal's have r²SCAN's shift from spin–orbit coupling, which nothing else has, and a glass's lie in the tails of its bands. Against 10 measured activation energies of H₂'s reaction with dangling bonds and of the H's loss, with zero-point terms, HSE06 was 0.35 eV off on average (16% of their size). That missed our marks, but beat predicting no change between like cases. The others' mean misses were: HISS 0.36 eV (17%), r²SCAN 0.39 eV (18%). At the Si and Ge of a channel, its barriers counted from H₂ in the gas were on average 0.33 eV too low (21%), and its energies to free an H atom 0.48 eV too high (18%). Some of the measured barriers count from H₂ dissolved in the oxide, which could move that first error by 0.1 eV (6%) either way. Those are all in Si, SiGe, SiC or SiO₂, and no other material's, passivant's or step's energy was checked. r²SCAN's anharmonic X–H stretches were on average 2.6% from 12 measured ones, some of them on free surfaces. That failed our check, as it did no better between like cases than predicting no change. Against 10 measured levels of dangling bonds at Si and SiC under SiO₂, HSE06 was 0.58 eV off on average (28% of the gap). That failed our check, as it did no better between like cases than predicting no change. On Si its +1/0 levels were on average 0.31 eV too low (28%), and its 0/−1 levels 0.13 eV too high (12%). On SiC those of a C adatom over a second-layer C, which may not be the measured centre, were 2.01 eV too high (62%). Against 46 measured levels of main-group defects in bulk crystals, placed in the middle of such stacks' channels, HSE06 gave a value for 43, and was 0.13 eV off on average (7% of the gap). That missed our marks, but beat predicting no change between like cases. Against 24 measured levels of transition metals placed likewise, HSE06 was 0.18 eV off on average (13% of the gap). That passed our check. Against 9 measured levels in insulators, which are less surely assigned, HSE06 gave a value for 7, and was 0.54 eV off on average (8% of the insulator's calculated gap), mostly too low. That missed our marks, but beat predicting no change between like cases. Against 36 measured valence offsets at insulators, HSE06 was 0.73 eV off on average (36% of their size), mostly too low. That missed our marks, but beat predicting no change between like cases. HSE06's isotropic hyperfine couplings were a median of 22% from 9 measured ones. That missed our marks, but beat predicting no change between like cases. For HfO₂ on Ge(001), the HSE06 barrier for holes from Ge into amorphous HfO₂, as a mean over its interfaces, is 0.86 eV (32%) under the median of 6 laboratories' measurements, which span 0.6 eV. For HfO₂ on Ge(001), the HSE06 barrier for electrons from Ge into amorphous HfO₂, as a mean over its interfaces, is 1.05 eV (53%) over the median of 3 laboratories' measurements. "], "members": [{"member": "a dangling bond on Ge, backed by three Ge, at H107, 0.6 Å into the Ge from interface 2, the lower (001) face of Ge under HfO₂", "note": "At mid-gap HSE06 has the charge −1 when bare, and 0 with the passivant. The stack was built round an H atom at this site, so a larger passivant may have less room than one that was there as the insulator grew. In HSE06 the passivant isn't only a cap, as it also bonds to other atoms: in charge 0 and −1, Hf199. Such a charge's energies aren't those of one bond. In HSE06's charge −2 the passivant has left the defect's own atoms, and bonds to Hf199. With the passivant: In HSE06's charge −2 every held start rebonded, so that the defect left the site at which it was made, or spread into the glass. A level to a charge that stayed includes that rearrangement, which needn't be undone when the carrier returns. With the passivant: In r²SCAN charge 0 lies 0.32 eV lower, by its relaxation alone, once the defect has moved to a site nearby, which isn't counted here. With the passivant: In charge −2 the atoms ended in different forms in HSE06 and r²SCAN, so part of their difference is one of structure.", "HSE06": -3.46, "HISS": -3.89, "r²SCAN": -3.54}, {"member": "a dangling bond on Ge, backed by three Ge, at H94, 0.4 Å into the Ge from interface 1, the upper (001) face of Ge under HfO₂", "note": "At mid-gap HSE06 has the charge −1 when bare, and 0 with the passivant. The stack was built round an H atom at this site, so a larger passivant may have less room than one that was there as the insulator grew. In HSE06 the passivant isn't only a cap, as it also bonds to other atoms: in charge 0, Hf203. Such a charge's energies aren't those of one bond. Bare: In r²SCAN charge +1 lies 1.03 eV lower, by its relaxation alone, once the defect has moved to a site nearby, which isn't counted here. Bare: In charge −1 the atoms ended in different forms in HSE06 and r²SCAN, so part of their difference is one of structure. ", "HSE06": -2.66, "HISS": -3.06, "r²SCAN": -2.82}, {"member": "a dangling bond on Ge, backed by two Ge and one O, at H105, 0.3 Å into the Ge from interface 2, the lower (001) face of Ge under HfO₂", "note": "At mid-gap HSE06 has the charge −1 when bare, and 0 with the passivant. The stack was built round an H atom at this site, so a larger passivant may have less room than one that was there as the insulator grew. In HSE06 the passivant isn't only a cap, as it also bonds to other atoms: in charge 0, Hf185. Such a charge's energies aren't those of one bond. ", "HSE06": -3.24, "HISS": -3.67, "r²SCAN": -3.32}], "agreement": {"margin": 0.05, "all methods": {"on_each_member's_sign": {"agree": 3, "disagree": 0}, "on_each_pair's_order": {"agree": 3, "disagree": 0}}, "HISS against HSE06": {"on_each_member's_sign": {"agree": 3, "disagree": 0}, "on_each_pair's_order": {"agree": 3, "disagree": 0}, "mean_difference": -0.42, "mean_absolute_difference_as_percent_of_the_mean_size": 13.5, "mean_absolute_difference_in_changes_between_members_as_percent_of_their_mean_size": 3.8}, "r²SCAN against HSE06": {"on_each_member's_sign": {"agree": 3, "disagree": 0}, "on_each_pair's_order": {"agree": 3, "disagree": 0}, "mean_difference": -0.107, "mean_absolute_difference_as_percent_of_the_mean_size": 3.4, "mean_absolute_difference_in_changes_between_members_as_percent_of_their_mean_size": 10.0}}}]}